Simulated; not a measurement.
{"material": "amorphous Hf₀.₈Sm₀.₂O₁.₉ on GaN", "family": "amorphous insulators on GaN and silicon carbide", "design": {"channel": "GaN", "host": "Hf", "guest": "Sm", "share": 0.2, "nitrogen": 0}, "what": "one cell of amorphous Hf₀.₈Sm₀.₂O₁.₉", "formula": "Hf24Sm6O57", "method": "Quenched from the melt with the learned potential PET-MAD, which also gave the vibrations, and relaxed with its cell in r²SCAN (our DFT code). The gap with vibrations is from one snapshot, so its difference from the gap at rest is noisy. A gap is at Γ. It passes over one filled level for every 20 anions, and up to as many empty ones that are spread over fewer than ten atoms. The optical permittivity is from r²SCAN in VASP.", "check_against_measurements": {"summary": "Barriers for holes were compared with 18 photoemission values from three groups, mostly of simple oxides on GaN. A change of insulator within one group's values was 0.63 eV off, against 1.03 eV for predicting no change, but among the metal oxides alone it was hardly better than predicting no change. Barriers for electrons failed the same check (1.6 eV off, no better than no change), and oxynitrides, the interface's own dipole and the other properties are unchecked.", "properties": {"barrier for holes": {"bar": "missed, with an error in a change of 0.63 eV, where 0.5 was allowed and predicting no change gives 1.03", "least_change_taken_as_resolved": "0.65 eV"}}, "failed": {"barrier for electrons": "an error in a change of 1.63 eV, against a bar of 0.50 and 1.60 for predicting no change"}}, "known_limit": "Against 12 measured cases on GaN and SiC, ten of this method's conduction edges were within about 0.8 eV, as often high as low. MgO's was about 3 eV too low, and that of an oxide of Al and Ti 1.5 eV too high. So a change in the barrier for electrons between insulators was no better than predicting none. Where our DFT code holds a lanthanide's 4f shell in the core, it uses pslibrary's PAW files with an added f projector. That projector was set by agreement with VASP, so a repeat in VASP isn't wholly independent.", "caveats": ["The learned potential treated Sm as Y. DFT has Sm with its 4f shell in the core, so the edges leave out any 4f levels.", "By our own rule, a cell is partly crystallised if its cations' strongest Bragg peak is over half a perfect crystal's. Glassy ones have 0.15 to 0.4 of it, and some lie between.", "The hybrid's gaps of these glasses can miss those of real films by about 2 eV either way. Silica's is 9.9 eV against a measured 8.9 (Afanas'ev and Stesmans, 2000), and MgO's barriers on GaN are 2.3 eV for holes and 0.1 for electrons, against a measured 1.2 and 2.8 (Supardan and colleagues, 2019)."], "quench_ps": 13.8, "partly_crystallised": false, "density_g_cm3": 8.597, "optical_permittivity_zz": 4.03, "gap_ev": {"r2scan": 4.638, "hse06": 5.711, "dielectric_dependent_pbe0": 6.448, "dielectric_dependent_pbe0_with_vibrations": 6.147}, "cations": {"Hf": {"anions_around": 6.083, "median_bond_angstrom": 2.094}, "Sm": {"anions_around": 7.5, "median_bond_angstrom": 2.439}}, "largest_force_left_ev_angstrom": 0.043, "structure_from_learned_potential": {"lattice_angstrom": [[10.511, 0.0, 0.0], [0.0, 10.511, 0.0], [0.0, 0.0, 10.511]], "sites_fractional": [["Hf", 0.6072, 0.8085, 0.2552], ["O", 0.0178, 0.8869, 0.1062], ["Hf", 0.7547, 0.0363, 0.005], ["Hf", 0.1587, 0.8765, 0.9833], ["O", 0.3125, 0.9658, 0.8851], ["Hf", 0.5674, 0.3551, 0.0204], ["Sm", 0.5917, 0.1363, 0.2796], ["O", 0.0833, 0.8218, 0.8123], ["O", 0.8704, 0.1744, 0.0624], ["Hf", 0.5073, 0.5099, 0.2952], ["Sm", 0.626, 0.469, 0.7366], ["O", 0.2398, 0.0193, 0.0983], ["Hf", 0.7962, 0.593, 0.1886], ["O", 0.8481, 0.0961, 0.836], ["O", 0.744, 0.0965, 0.5516], ["O", 0.9899, 0.3616, 0.0409], ["O", 0.1613, 0.4744, 0.5896], ["O", 0.0886, 0.0143, 0.6095], ["O", 0.6093, 0.1698, 0.0713], ["Hf", 0.2625, 0.0623, 0.5438], ["O", 0.2213, 0.7144, 0.0613], ["Hf", 0.1633, 0.4129, 0.3981], ["O", 0.1631, 0.5759, 0.3009], ["O", 0.0948, 0.2408, 0.8211], ["O", 0.1406, 0.3167, 0.2283], ["Sm", 0.0933, 0.5201, 0.1074], ["Hf", 0.429, 0.0619, 0.0359], ["O", 0.748, 0.979, 0.1985], ["O", 0.6554, 0.4482, 0.1614], ["O", 0.8687, 0.8834, 0.6208], ["O", 0.9196, 0.4674, 0.2475], ["Hf", 0.436, 0.2995, 0.5348], ["O", 0.3893, 0.4178, 0.6928], ["O", 0.3991, 0.1854, 0.1966], ["Sm", 0.2429, 0.7703, 0.3192], ["Hf", 0.6468, 0.7794, 0.9104], ["O", 0.0389, 0.8392, 0.3982], ["Hf", 0.9709, 0.4546, 0.6219], ["O", 0.8856, 0.2701, 0.6561], ["O", 0.4123, 0.4832, 0.1286], ["O", 0.924, 0.6289, 0.0475], ["O", 0.628, 0.8668, 0.4451], ["O", 0.257, 0.9844, 0.3685], ["O", 0.6046, 0.2933, 0.6263], ["O", 0.0212, 0.1001, 0.2775], ["Hf", 0.3629, 0.5929, 0.9747], ["Hf", 0.0527, 0.8124, 0.5855], ["O", 0.5815, 0.9726, 0.9401], ["Sm", 0.9246, 0.6829, 0.8488], ["O", 0.484, 0.1133, 0.4721], ["O", 0.3883, 0.9351, 0.609], ["O", 0.2298, 0.7346, 0.5317], ["O", 0.4404, 0.7024, 0.2905], ["O", 0.2579, 0.2319, 0.4354], ["O", 0.9541, 0.651, 0.6169], ["O", 0.33, 0.1889, 0.6703], ["Hf", 0.9032, 0.0699, 0.6616], ["O", 0.4577, 0.7594, 0.9423], ["O", 0.8124, 0.8623, 0.9373], ["Hf", 0.9293, 0.923, 0.2611], ["O", 0.7266, 0.6561, 0.7843], ["O", 0.8201, 0.7617, 0.2872], ["O", 0.403, 0.2386, 0.9394], ["Sm", 0.7288, 0.6944, 0.5447], ["O", 0.6548, 0.7108, 0.0941], ["O", 0.9441, 0.471, 0.8086], ["O", 0.5274, 0.6184, 0.5987], ["O", 0.3639, 0.4655, 0.4356], ["Hf", 0.9142, 0.2892, 0.8883], ["Hf", 0.3965, 0.8405, 0.7757], ["O", 0.5137, 0.5017, 0.9037], ["O", 0.7141, 0.3472, 0.898], ["Hf", 0.2226, 0.1351, 0.2527], ["Hf", 0.7536, 0.2974, 0.4997], ["Hf", 0.5839, 0.9859, 0.5762], ["O", 0.3133, 0.6696, 0.7752], ["Hf", 0.3388, 0.5859, 0.6038], ["O", 0.2276, 0.467, 0.9283], ["O", 0.7823, 0.2289, 0.3233], ["O", 0.7769, 0.4813, 0.5642], ["O", 0.5861, 0.8599, 0.7249], ["Hf", 0.9387, 0.2728, 0.215], ["O", 0.6589, 0.6135, 0.3479], ["O", 0.4982, 0.9522, 0.1916], ["O", 0.5706, 0.3412, 0.3896], ["Hf", 0.27, 0.3078, 0.8198], ["O", 0.9882, 0.3529, 0.4505]]}, "structure_after_r2scan": {"lattice_angstrom": [[10.462, 0.059, 0.162], [0.059, 10.649, -0.033], [0.162, -0.033, 10.575]], "sites_fractional": [["Hf", 0.6042, 0.8043, 0.2561], ["O", 0.0593, 0.8592, 0.1407], ["Hf", 0.763, 0.0387, 0.0037], ["Hf", 0.1769, 0.8727, 0.9792], ["O", 0.34, 0.931, 0.8906], ["Hf", 0.5529, 0.3431, 0.033], ["Sm", 0.5939, 0.1246, 0.284], ["O", 0.0872, 0.8359, 0.8166], ["O", 0.8932, 0.1606, 0.0567], ["Hf", 0.4998, 0.5141, 0.2923], ["Sm", 0.6745, 0.4529, 0.7639], ["O", 0.2395, 0.0267, 0.0889], ["Hf", 0.7924, 0.5877, 0.1934], ["O", 0.848, 0.0992, 0.8302], ["O", 0.7428, 0.1115, 0.541], ["O", 0.9856, 0.3627, 0.0406], ["O", 0.1457, 0.4824, 0.5816], ["O", 0.0876, 0.0241, 0.6064], ["O", 0.612, 0.1609, 0.0711], ["Hf", 0.2683, 0.0665, 0.5431], ["O", 0.2388, 0.709, 0.0529], ["Hf", 0.1581, 0.4072, 0.4003], ["O", 0.1619, 0.5716, 0.3103], ["O", 0.0963, 0.2451, 0.814], ["O", 0.1387, 0.3137, 0.2294], ["Sm", 0.1005, 0.5163, 0.1124], ["Hf", 0.4338, 0.053, 0.0311], ["O", 0.7553, 0.9784, 0.1934], ["O", 0.647, 0.4511, 0.1606], ["O", 0.8623, 0.9002, 0.623], ["O", 0.9127, 0.461, 0.2508], ["Hf", 0.4355, 0.3075, 0.5387], ["O", 0.3645, 0.4199, 0.6877], ["O", 0.4017, 0.1849, 0.1933], ["Sm", 0.2296, 0.7765, 0.3041], ["Hf", 0.6549, 0.7888, 0.9151], ["O", 0.028, 0.8463, 0.4079], ["Hf", 0.9587, 0.4626, 0.6194], ["O", 0.8692, 0.2824, 0.6599], ["O", 0.4061, 0.4814, 0.1257], ["O", 0.9247, 0.6246, 0.0559], ["O", 0.6254, 0.8871, 0.4372], ["O", 0.2592, 0.9896, 0.3677], ["O", 0.602, 0.3082, 0.6263], ["O", 0.0216, 0.0963, 0.2722], ["Hf", 0.365, 0.5813, 0.9592], ["Hf", 0.0486, 0.824, 0.5926], ["O", 0.5916, 0.9686, 0.9384], ["Sm", 0.9354, 0.6862, 0.8576], ["O", 0.4781, 0.1208, 0.478], ["O", 0.3924, 0.9437, 0.6159], ["O", 0.2229, 0.7461, 0.5376], ["O", 0.4362, 0.7022, 0.2858], ["O", 0.2551, 0.2355, 0.4366], ["O", 0.954, 0.661, 0.6258], ["O", 0.3318, 0.1897, 0.671], ["Hf", 0.9005, 0.084, 0.6533], ["O", 0.4787, 0.7249, 0.9059], ["O", 0.8269, 0.8644, 0.947], ["Hf", 0.9317, 0.9166, 0.2623], ["O", 0.731, 0.6634, 0.7882], ["O", 0.8171, 0.7597, 0.2841], ["O", 0.4023, 0.2246, 0.9395], ["Sm", 0.7185, 0.7124, 0.5601], ["O", 0.6555, 0.7123, 0.0923], ["O", 0.9165, 0.4684, 0.8062], ["O", 0.4911, 0.6657, 0.6132], ["O", 0.3622, 0.4693, 0.4389], ["Hf", 0.9191, 0.2846, 0.8913], ["Hf", 0.413, 0.8083, 0.7463], ["O", 0.5058, 0.4632, 0.8956], ["O", 0.7195, 0.3306, 0.9242], ["Hf", 0.2233, 0.1334, 0.2506], ["Hf", 0.7506, 0.3094, 0.4886], ["Hf", 0.586, 0.9985, 0.5777], ["O", 0.291, 0.6602, 0.7794], ["Hf", 0.3152, 0.5864, 0.6034], ["O", 0.2255, 0.4587, 0.928], ["O", 0.7826, 0.2322, 0.3157], ["O", 0.7739, 0.4939, 0.5569], ["O", 0.6031, 0.866, 0.7139], ["Hf", 0.9407, 0.267, 0.2093], ["O", 0.6488, 0.6178, 0.3492], ["O", 0.4958, 0.9441, 0.185], ["O", 0.5712, 0.3465, 0.3907], ["Hf", 0.2753, 0.3026, 0.821], ["O", 0.9791, 0.3517, 0.4551]]}, "run_times": ["r²SCAN and HSE06 on the channel's crystal in our DFT code (4 atoms): 11 s on 16 vCPUs (Intel Xeon).", "melt, quench and vibrations of the glass with PET-MAD, 6 runs (87 atoms): 969 to 1,688 s each on 4 vCPUs (AMD EPYC, Intel Xeon).", "r²SCAN relaxation of the glass in our DFT code, 6 runs (87 atoms): 124 to 703 s each on 16 vCPUs (AMD EPYC, Intel Xeon).", "levels of the glass in our DFT code, once with HSE06 and twice with dielectric-dependent PBE0, 6 runs (87 atoms): 295 to 538 s each on 16 vCPUs (AMD EPYC, Intel Xeon).", "melt and quench of the insulator on the channel with PET-MAD, 10 runs (293 atoms): 997 to 1,511 s each on 16 vCPUs (AMD EPYC, Intel Xeon).", "r²SCAN relaxation of the stack in our DFT code, 10 runs (383 atoms): 609 to 1,025 s each on 16 vCPUs (AMD EPYC, Intel Xeon)."]}